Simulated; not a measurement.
{"property": "adsorption energy beyond DFT", "adsorbate": "PH3", "adsorbate_name": "phosphine", "adsorbate_formula": "H3P", "surface": "bare Ru(0001)", "series": ["Adsorption of the hydrides of Si, P, S and Cl on bare Ru(0001), changing the element", "Adsorption of the hydrides of group 15 on bare Ru(0001), changing the element", "Adsorption of the compounds MH3 on bare Ru(0001), changing the central atom M", "Adsorption of PH3 on the close-packed faces of bare metals, changing the metal", "Adsorption of PH3 on the metals, nitrides and oxides that meet in selective deposition, changing the surface", "Adsorption of PH3 on Ru(0001), changing how the surface is ended"], "definition": "The energy of the slab with one adsorbate, less those of the relaxed clean slab and the free adsorbate, so that a negative one means binding. It has no zero-point, thermal or spin–orbit term.", "slab": "The slab was cut from the bulk crystal, with 4 atomic layers. The lowest 2 are held at the bulk's places. Its cell has 64 Ru, and one adsorbate on one side, which is 0.99 per nm².", "structures": "A value beyond DFT is from single points on r²SCAN+rVV10's lattice and structures, and not at its own minimum. The structure with the adsorbate is the lowest found in which it stays whole, from poses that learned potentials proposed. Its P is bonded to 1 Ru of the surface.", "methods": {"RPA": "Exact exchange and the RPA's correlation on PBEsol's orbitals, with PAW, cutoffs of 570 eV for the orbitals and 200 eV for the response, and the DFT code's own corrections for that cutoff and for the mesh. It takes the whole slab, without spin, in a cell 22 Å high, with a shifted 2×2 mesh, and the free adsorbate in a box. The slab has Fermi–Dirac smearing of 0.1 eV.", "the functionals": "Plane-wave PAW DFT, with a dipole correction and Gaussian smearing of 0.2 eV, extrapolated to none. r²SCAN+rVV10 relaxed the slabs at a cutoff of 570 eV with a shifted 2×2 mesh, and their energies are single points with a shifted 3×3 mesh. rev-vdW-DF2, vdW-DF2 and RPBE each relaxed the lowest structure and its references again, with no search of its own (so a looser form may be lower in it) and with the slab scaled to its own lattice, at 510 eV (570 for vdW-DF2). The free adsorbate is in a box, at Γ with 0.01 eV of smearing. The DFT code's cutoffs are the middle of a smooth edge, and its single points have its search for lower electronic states. The slab's runs have no spin."}, "known_errors": {"beyond DFT": "This sort of face and adsorbate is unchecked against measurements. Against 16 measured energies of NH₃ and small organic molecules on Cu, Ag, Au and Pt, RPA erred by 0.12 eV (18%) on average, and missed our marks for changes between like cases; r²SCAN+rVV10 erred by 0.22 eV (31%) in the same cases. In tests of convergence alone, a finer mesh or a higher response cutoff moved the RPA by 0.01 eV (1%) on average.", "the functionals": "Against 16 measured energies of NH₃ and small organic molecules on Cu, Ag, Au and Pt, r²SCAN+rVV10 failed our check. It missed them by 0.22 eV on average (31% of their mean), always binding too strongly, and changes between like cases by 0.22 eV (42%). The other methods' errors in the energies were 11% in rev-vdW-DF2, 34% in vdW-DF2 and 55% in RPBE (4 cases). None of those adsorbates had P. Against the RPA on its own structures, on Cu, Ru, Mo and TiN, r²SCAN+rVV10 bound molecules more strongly by 0.42 eV on average (44%, in 38 cases), and atoms and radicals by 0.45 eV (12%, in 17). rev-vdW-DF2 did so by 21% and 13%. In 70 random cases, two searches that were at least as thorough as this one differed by over 0.05 eV in five (by up to 1.2 eV, or about 50%), and in a sixth only one of them found a minimum with the molecule whole. So a lower structure is missed in a few per cent or more. In 25 cases, 1.3 to 2 times the area moved the energy by 0.02 eV on average (1%), and 0.19 at most. On ten metallic faces two more held layers moved CO's and O's energies by 0.06 eV on average (2%), and by 0.13 at most."}, "notes": ["In r²SCAN+rVV10 the search also met a lower product of a reaction, so the whole adsorbate is at best metastable."], "adsorption_energy_eV": {"RPA": -1.55, "r²SCAN+rVV10": -1.85, "rev-vdW-DF2": -1.64, "vdW-DF2": -1.14, "RPBE": -1.1}, "agreement": "All the methods agree on the sign.", "structure": {"about": "In Å, from the slab's nearest atom, with z along the outward normal.", "cell_ang": [[10.788, 0.0, 0.0], [-5.394, 9.343, 0.0], [0.0, 0.0, 23.0]], "adsorbate": ["P 0.00 0.00 2.28", "H 1.07 -0.61 2.98", "H 0.00 1.23 2.98", "H -1.06 -0.61 2.98"], "nearest_atoms_of_the_slab": ["Ru 0.00 0.00 0.00", "Ru 1.36 2.35 -0.08", "Ru -1.36 2.35 -0.09", "Ru 2.72 0.01 -0.09", "Ru -2.72 0.01 -0.09", "Ru 1.35 -2.36 -0.09", "Ru -1.36 -2.36 -0.09", "Ru 0.00 4.67 -0.08", "Ru 4.04 -2.33 -0.08", "Ru -4.04 -2.33 -0.08"]}, "run_times": ["the RPA on PBEsol's orbitals, in the DFT code, 2 runs (64 to 68 atoms): 150 to 156 s each on one H200.", "the RPA on PBEsol's orbitals, in the DFT code (4 atoms): 15 s on one H100."]}